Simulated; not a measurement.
{"formula": "NH4AgWS4", "space_group": "I-4", "property": "Pockels effect", "method": {"name": "r²SCAN perturbation theory for χ⁽²⁾, the Raman tensors and the Born charges, and r²SCAN+rVV10 finite displacements for the vibrations at Γ, in a clamped cell at 0 K and at low optical frequency", "program": "The DFT code, with our own scripts for combining those by Veithen, Gonze and Ghosez's formula", "known_error": "In our tests of χ⁽²⁾, from which the electrons' part follows, on 17 crystals with gaps over 1.5 eV in r²SCAN, a main entry was typically 15% from the one measured with infrared light and at worst 3 times it, in NaNO₂, and small entries were far rougher."}, "notes": ["The electrons' response keeps r²SCAN's own gap, which is about 1.8 eV on its k-mesh, though a mesh can miss the band edges. The electrons' part of r doesn't rest on the vibrations, and is given for its own best directions.", "The groups that contain hydrogen are held in one orientation here. In a real crystal such groups often turn or are disordered, which can average their share of the effect away.", "The values leave out spin–orbit coupling.", "The remaining notes are on the crystal's structure and ground state.", "r²SCAN+rVV10 puts Cu's and Ag's filled d levels too high, so such a compound's gap is typically 0.6 to 1.1 eV too narrow, and can close."], "structure": {"cell": {"a": 7.914, "c": 5.829}, "sites": [["Ag", "2a", 0, 0, 0], ["W", "2b", 0, 0, 0.5], ["N", "2c", 0, 0.5, 0.25], ["H", "8g", 0.0442, 0.4024, 0.3496], ["S", "8g", 0.1219, 0.7992, 0.7062]], "relaxed_in": "r²SCAN+rVV10", "starting_structure": "a calculated one from the Materials Project"}, "values": {"largest_r_pm_per_V": null, "largest_n3r_pm_per_V": null, "largest_n3r_over_the_permittivity_along_the_field_pm_per_V": null, "largest_electrons_part_pm_per_V": 3.63, "refractive_indices_for_light_polarised": {"across c": 2.153, "along c": 2.414}}, "ground_state": {"method": "r²SCAN+rVV10", "program": "dft", "energy_above_hull_meV_per_atom": 28, "magnetic_order": "none"}, "notes_on_the_results": {"notes": ["No r is given. A vibration at Γ is imaginary, at 160i cm⁻¹, so in r²SCAN+rVV10 the crystal would distort, unless zero-point motion or heat holds it. The ions' response is given only at a minimum. That vibration's kinetic energy is 96% H."]}, "run_times": {"this_property": ["r²SCAN DFPT Raman tensors and χ⁽²⁾ with their ground state (11 atoms, 4×4×4 k-mesh, further k-points of its own for the field's response): 41 s on 16 vCPUs (AMD EPYC).", "r²SCAN+rVV10 finite-difference Γ-point phonons with their ground state (11 atoms, 96 k-points): 57 s on 16 vCPUs (AMD EPYC).", "r²SCAN DFPT permittivity and Born charges with their ground state (11 atoms, 96 k-points, further k-points of its own for the field's response): 11 s on 16 vCPUs (AMD EPYC).", "Together these used 29 vCPU-minutes."]}}